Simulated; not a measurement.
{"formula": "AgSbP2S6", "space_group": "P-1", "property": "spin–orbit splittings at the band edges", "method": {"name": "r²SCAN with spin–orbit coupling", "program": "dft", "known_error": "In our tests on 11 semiconductors with no atom heavier than tellurium, r²SCAN's split-off energies were typically 5% under the measured ones (in Carrier and Wei, arXiv:cond-mat/0403409), while its gaps are usually too narrow, and its spin splittings have had only one test against measurement (Sakano et al., arXiv:1205.3005)."}, "notes": ["The bands, and so the gap, were made self-consistent with spin–orbit coupling, with no atom moved.", "The crystal has an inversion, which with time reversal keeps every level twofold, so no band's spins are split.", "Coordinates of k are in the reciprocal axes of the conventional cell.", "The remaining notes are on the crystal's structure and ground state.", "r²SCAN+rVV10 puts Cu's and Ag's filled d levels too high, so such a compound's gap is typically 0.6 to 1.1 eV too narrow, and can close."], "structure": {"cell": {"a": 6.353, "b": 7.313, "c": 9.625, "alpha": 93.44, "beta": 90.62, "gamma": 95.38}, "sites": [["Ag", "2i", 0.0497, 0.4973, 0.3201], ["Sb", "2i", 0.4748, 0.1577, 0.2186], ["P", "2i", 0.0539, 0.894, 0.9242], ["P", "2i", 0.4506, 0.3808, 0.5639], ["S", "2i", 0.123, 0.0082, 0.7468], ["S", "2i", 0.1875, 0.3162, 0.0815], ["S", "2i", 0.2102, 0.2375, 0.4538], ["S", "2i", 0.3107, 0.8006, 0.019], ["S", "2i", 0.3073, 0.765, 0.403], ["S", "2i", 0.3363, 0.5091, 0.7459]], "relaxed_in": "r²SCAN+rVV10", "starting_structure": "a guess, made by putting other elements into another crystal's structure, and relaxing or resizing it with learned potentials"}, "values": {"r²SCAN_gap_without_the_coupling_eV": 1.37, "r²SCAN_gap_with_the_coupling_eV": 1.34, "valence_top_at": "near k = (0.06, 0.06, 0)", "conduction_bottom_at": "zone-boundary point k = (0.5, 0, 0)", "valence_spin_splitting_meV": 0, "valence_spin_splitting_coefficient_α_eV_Å": 0, "conduction_spin_splitting_meV": 0, "conduction_spin_splitting_coefficient_α_eV_Å": 0}, "ground_state": {"method": "r²SCAN+rVV10", "program": "dft", "energy_above_hull_meV_per_atom": 0, "magnetic_order": "none"}, "notes_on_the_results": {"notes": ["Without the coupling, neither edge is a threefold level that lies clear of the other bands, so no split-off energy is given."]}, "run_times": {"this_property": ["r²SCAN single point (20 atoms, 24 k-points): 16 s on 4 vCPUs (AMD EPYC).", "r²SCAN single point (20 atoms, 90 k-points): 16 s on 16 vCPUs (AMD EPYC).", "r²SCAN single point with band energies, 2 runs (20 atoms, 24 k-points): 9 s (bands at 30 k-points) and 17 s (bands at 113 k-points) on 16 vCPUs (AMD EPYC).", "r²SCAN+SOC single point with band energies (20 atoms, 24 k-points, with a search for the band edges over many further k-points): 28 s on 16 vCPUs (AMD EPYC).", "Together these used 20 vCPU-minutes."]}}